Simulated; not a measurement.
{"formula": "La12Y3Sc", "space_group": "P4/mmm", "property": "orbital make-up of the electronic states", "method": {"name": "r²SCAN, with Löwdin's projections of the states", "program": "our DFT code", "known_error": "In our tests on 61 crystals, our DFT code and VASP agreed within 0.05 eV on a centre and 1 point on a share nine times in ten, but another choice of orbitals often changes a share by 10 to 60% of itself, and typically moves a centre by 0.1 eV, or by 0.3 for an early metal's d and 0.7 for a metal's p."}, "notes": ["Our DFT code projects the states on free atoms' orbitals, made orthogonal by Löwdin's method, and our own script averages over energy, so counts and shares are approximate.", "A shell's centre is the mean energy of the middle 80% of its filled states, over all its element's atoms, and its marks are the means around their 10% and 90% points. Its count includes its share of the bonds, so a formally empty shell has one too.", "Energies are from the Fermi level, and states are counted down to −12 eV, or −17 for La 5d, Y 4d and Sc 3d. A shell may have gaps between its marks, so its centre is a mean and needn't be a level. Weight in a distant band can pull a mark far out, and the centre too.", "Densities of states are of both spins, and are converged to about 5%, except beside narrow peaks and in dips. Those at the Fermi level are averaged over about 0.1 eV, so beside a steep edge they take in its tail.", "The rest of the states lies in shells that aren't named, such as most elements' outer s, or in no orbital, as between the atoms. Most metals' empty p shells aren't projected on, so their neighbours' counts and shares take in part of that weight.", "The d shells of La, Y and Sc are wide enough to take in part of the neighbours' states, so their weight in the filled states and at the Fermi level can be too high.", "The f shell of La is empty in the free atom, so its count is mixed in from other states, and its weight in the filled states and at the Fermi level depends much on the projection.", "The remaining notes are on the crystal's structure and ground state.", "r²SCAN can give a metal moments that are too large, or that the real one lacks, and can choose the wrong order."], "caution": "The crystal's structure or ground state is in some doubt; see the notes after the results.", "structure": {"cell": {"a": 5.286, "c": 21.129}, "sites": [["La", "1a", 0, 0, 0], ["La", "1b", 0, 0, 0.5], ["La", "2g", 0, 0, 0.2519], ["La", "4i", 0, 0.5, 0.126], ["La", "4i", 0, 0.5, 0.3786], ["Y", "1c", 0.5, 0.5, 0], ["Y", "2h", 0.5, 0.5, 0.2513], ["Sc", "1d", 0.5, 0.5, 0.5]], "relaxed_in": "r²SCAN", "starting_structure": "a calculated one from the Alexandria database"}, "values": {"filled_shells": {"La 5d": {"electrons_per_atom": 2.4, "centre_eV": -0.96, "lower_mark_eV": -1.9, "upper_mark_eV": -0.3}, "La 4f": {"electrons_per_atom": 0.1, "centre_eV": -0.65, "lower_mark_eV": -1.4, "upper_mark_eV": -0.1}, "Y 4d": {"electrons_per_atom": 1.7, "centre_eV": -0.86, "lower_mark_eV": -1.5, "upper_mark_eV": -0.2}, "Sc 3d": {"electrons_per_atom": 1.5, "centre_eV": -0.8, "lower_mark_eV": -1.4, "upper_mark_eV": -0.3}}, "states_at_the_fermi_level_per_eV_per_atom": 0.87, "mean_states_per_eV_per_atom_in_ranges_from_the_fermi_level": {"−1.5 to 0 eV": 1.47, "−0.3 to 0 eV": 0.93, "0 to 0.3 eV": 1.17, "0 to 1.5 eV": 1.75}, "shares_at_the_fermi_level_percent": {"La 5d": 63, "Y 4d": 16, "La 4f": 7, "Sc 3d": 5, "the rest": 9}, "states_at_the_fermi_level_per_eV_per_atom_of_its_element": {"La 5d": 0.73, "La 4f": 0.083, "Y 4d": 0.75, "Sc 3d": 0.68}}, "ground_state": {"method": "r²SCAN", "program": "our DFT code", "energy_above_hull_meV_per_atom": 8, "magnetic_order": "antiferromagnetic"}, "notes_on_the_results": {"notes": ["Within 1.5 eV of the Fermi level the density of states, per eV and atom and averaged over about 0.1 eV, is highest (2.26) at the upper end of that range. Within 1.5 eV of the Fermi level it is lowest (0.85) at −0.05 eV.", "The remaining notes are on the crystal's structure and ground state.", "In its magnetic order, a distortion shifts atoms by up to 0.04 Å, which is averaged out in the structure that is given."]}, "run_times": {"this_property": ["Our DFT code, r²SCAN single point with density of states, with its SCF unconverged (32 atoms, 5×5×5 k-mesh, 9×9×9 k-mesh for the density of states, spin-polarised): 47 min on 16 vCPUs (AMD EPYC).", "Our DFT code, r²SCAN single point with density of states (32 atoms, 5×5×5 k-mesh, 9×9×9 k-mesh for the density of states, spin-polarised): 70 min on 32 vCPUs (AMD EPYC).", "Together these used 50 vCPU-hours."]}}